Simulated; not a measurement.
{"formula": "BaO", "space_group": "P6_3/mmc", "property": "surface energy and band edges", "of": {"face": "(0 0 0 1)", "termination": "BaO, with BaO at 2.78 Å beneath it as cut"}, "method": {"name": "r²SCAN+rVV10 on a slab, with HSE06 for the band edges that are marked so", "program": "dft", "known_error": "In our tests on ten faces, ionisation energies were on average 0.4 eV off in HSE06 and 0.8 in r²SCAN, and up to 1.1 and 1.7 too low (MgO), and seven faces' affinities 0.3 and 0.4 eV off on average, and up to 0.9 and 1.2; the surface energy is untested."}, "notes": ["The band edges are the crystal's own, and leave out the face's states in the gap.", "The cut breaks 11.3 Ba–O (2.78 Å) bonds per nm², for the two new faces together.", "The slab is bare and stoichiometric. A learned potential (PET-OMat) chose its cut and starting positions, from which r²SCAN+rVV10 relaxed it, with its middle held. A reconstruction may have been missed.", "The remaining notes are on the crystal's structure and ground state.", "The gap in r²SCAN+rVV10 is typically 20 to 30% too narrow, by our tests."], "caution": "Some of these results are doubtful; see the notes after them.", "structure": {"cell": {"a": 4.519, "c": 5.552}, "sites": [["Ba", "2c", "1/3", "2/3", 0.25], ["O", "2d", "1/3", "2/3", 0.75]], "relaxed_in": "r²SCAN+rVV10", "starting_structure": "a calculated one from the Materials Project", "slab": {"atoms": 16, "thickness_A": 22.2, "surface_cell": {"a": 4.52, "b": 4.52, "gamma": 120.0}}}, "values": {"surface_energy_J_per_m2": 0.44, "ionisation_energy_eV": 3.09, "electron_affinity_eV": 0.71, "ionisation_energy_hse06_eV": 3.63, "electron_affinity_hse06_eV": 0.14, "gap_at_face_eV": 2.23, "empty_surface_states_below_conduction_bottom_eV": 0.16, "tensile_surface_stress_averaged_over_directions_N_per_m": 1.2, "outer_atoms_move_out_from_slab_middle_A": {"Ba": -0.02, "O": -0.17}}, "measured": ["Measured on BaO (Fm-3m): electron affinity 1 eV (single crystal, approximate value, optical).", "Measured on BaO (Fm-3m): electron affinity 1.3 eV.", "Measured on BaO (Fm-3m): ionisation energy 5 eV (photoemission threshold)."], "ground_state": {"method": "r²SCAN+rVV10", "program": "dft", "energy_above_hull_meV_per_atom": 69, "magnetic_order": "none"}, "notes_on_the_results": {"notes": ["The lowest of the face's empty states lies only 0.86 eV under the vacuum level, and so may reach well outside the face.", "The remaining notes are on the crystal's structure and ground state.", "The crystal's relaxation began in space group P6_3mc with 4 atoms in the primitive cell, and ended within 0.03 Å of the higher symmetry of space group P6_3/mmc.", "The crystal lies 69 meV per atom above another structure of this formula, a measured one (COD 9008599) in space group Fm-3m."]}, "run_times": {"this_property": ["The learned potential PET-OMat, first guess at the structure, which DFT may not use (4 atoms): 10 s on 4 vCPUs (AMD EPYC).", "The learned potential PET-OMat, screening and relaxations of candidate slabs, 3 runs (at most 128 atoms): from 17 s (1 face) to 80 s (13 faces) on 16 vCPUs (Intel Xeon), summing to 2.0 min.", "r²SCAN+rVV10 relaxation in a fixed cell (12 atoms, 16 k-points, cell with vacuum, 5 steps): 12 s on 4 vCPUs (AMD EPYC).", "r²SCAN+rVV10 relaxation in a fixed cell, 5 runs (cell with vacuum): from 7 s (16 atoms, 16 k-points, 5 steps) to 17 s (40 atoms, 9 k-points, 4 steps) on 16 vCPUs, summing to 62 s.", "r²SCAN+rVV10 single point, 11 runs: from 4 s (4 atoms, 5×5×5 k-mesh) to 32 s (28 atoms, 12 k-points, cell with vacuum) on 4 vCPUs (AMD EPYC), summing to 2.6 min.", "r²SCAN+rVV10 single point (40 atoms, 12 k-points, cell with vacuum): 21 s on 16 vCPUs (AMD EPYC).", "r²SCAN+rVV10 single point with band energies, 3 runs (cell with vacuum): from 7 s (16 atoms, 25 k-points, bands at 12 k-points) to 32 s (40 atoms, 12 k-points, bands at 22 k-points) on 16 vCPUs (AMD EPYC), summing to 63 s.", "r²SCAN+rVV10 single point with band energies (4 atoms, 100 k-points, bands at 1 k-point): 5 s on 4 vCPUs (AMD EPYC).", "HSE06 single point with band energies (4 atoms, 100 k-points, bands at 1 k-point): 9 s on 16 vCPUs (AMD EPYC).", "HSE06 single point, 3 runs (cell with vacuum): from 10 s (12 atoms, 9 k-points) to 37 s (28 atoms, 6 k-points) on 16 vCPUs (AMD EPYC), summing to 62 s.", "Together these used 1.7 vCPU-hours.", "These runs were for 3 cuts of its faces together."]}}